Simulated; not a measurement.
{"formula": "Zr5Si3", "space_group": "P6_3/mcm", "property": "relaxed structure and ground state", "method": {"name": "r²SCAN+D4", "program": "dft", "in_general": "The crystal is relaxed with density functional theory in a plane-wave PAW code, using r²SCAN+D4, with spin. That is r²SCAN, a meta-GGA functional, with the D4 correction for dispersion forces. DFT starts from a learned potential's guess (PET-MAD or PET-OMat) where that lies near the starting structure, and from the starting structure too where the guess goes far. A few collinear magnetic orders are tried wherever a moment survives, and the relaxation keeps the starting symmetry unless such an order lowers it. All this is at 0 K, for perfectly ordered crystals, without zero-point energy, spin–orbit coupling or a Hubbard U. D4 adds an attraction between pairs of atoms, whose strength goes by their elements, their numbers of neighbours and their estimated charges, and a term for triples. For many elements the pairs' strength can change abruptly with the number of neighbours, which put steps of up to 40 meV per atom in the energies of their measured crystals as we scaled the cells. Such steps turned up with Be, Na, Mg, K, Ca, Cr, Mn, Fe, Co, Ni, Rb, Sr, Tc, Ru, Pd, In, Sn, Cs, Ba, Eu, Re, Os, Tl and Pb, though seldom with some of them. Smaller ones, of up to about 7 meV per atom, also turned up with some of the other elements, most often Mo and W."}, "values": {"volume_Å3_per_atom": 19.18, "density_g_per_cm3": 5.85, "formation_energy_eV_per_atom": -0.878, "band_gap_eV": 0.0, "magnetic_order": "none"}, "structure": {"cell": {"a": 7.983, "c": 5.56}, "sites": [["Zr", "4d", "1/3", "2/3", 0], ["Zr", "6g", 0.2539, 0, 0.25], ["Si", "6g", 0.6111, 0, 0.25]], "relaxed_in": "r²SCAN+D4", "starting_structure": "a measured one from the Crystallography Open Database", "before_relaxation": {"space_group": "P6_3/mcm", "cell": {"a": 7.886, "c": 5.558}, "sites": [["Zr", "4d", "1/3", "2/3", 0], ["Zr", "6g", 0.25, 0, 0.25], ["Si", "6g", 0.61, 0, 0.25]]}}, "measured": ["Measured at an unlisted temperature: a = 7.886 Å and c = 5.558 Å (Monatshefte für Chemie 84, 677, 1953; COD 1540890). The relaxed volume is 2.5% larger. In the measured cell, the relaxed fractional coordinates put every atom within 0.04 Å of its measured place."], "notes_on_the_results": {"notes": ["Relaxed Zr₅Si₃: space group P6_3/mcm, 16 atoms in the primitive cell, 19.18 Å³ per atom, 5.85 g/cm³", "Neighbours: Zr1 has 8 Zr (2 at 2.78 and 6 at 3.33 Å) and 6 Si at 2.83 Å. Zr2 has 5 Si (2 at 2.73, 1 at 2.85 and 2 at 2.98 Å) and 10 Zr (4 at 3.33, 4 at 3.44 and 2 at 3.51 Å). Si has 9 Zr at 2.73 to 2.98 Å. The shortest Si–Si distance is 3.30 Å.", "Formation energy: −0.878 eV per atom, from ω-Zr (space group P6/mmm; r²SCAN+D4 puts this form 13 meV per atom lower than hcp Zr) and Si (space group Fd-3m).", "Magnetism: no moments. No lower state came from starting with parallel or opposed spins.", "Band gap (r²SCAN+D4): none, so it is a metal. The density of states at the Fermi level, averaged over about 0.1 eV, is 0.36 per eV per atom."]}, "run_times": {"this_calculation": ["r²SCAN+D4 single point, 10 runs (16 atoms): from 7 s (175 k-points, light settings) to 52 s (175 k-points, spin-polarised, light settings) on 4 vCPUs, summing to 4.0 min.", "r²SCAN+D4 single point, 3 runs (spin-polarised, light settings): from 12 s (16 atoms, 175 k-points) to 1.9 min (32 atoms, 100 k-points) on 16 vCPUs, summing to 2.9 min.", "r²SCAN+D4 relaxation (16 atoms, 175 k-points, 5 steps): 19 s on 16 vCPUs (AMD EPYC).", "r²SCAN+D4 single point with band energies (16 atoms, 175 k-points, bands at 96 k-points): 8 s on 16 vCPUs (AMD EPYC).", "Together these used 70 vCPU-minutes."]}}